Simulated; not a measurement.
{"formula": "Al7BN8", "space_group": "Cm", "property": "a dopant's or impurity's charge states, levels and formation energy", "of": {"defect": "interstitial Ar"}, "series": ["Guests between the atoms in Al7BN8 (Cm)", "Ar between the atoms in different crystals"], "results": {"r²SCAN": {"method": {"name": "r²SCAN supercell at one k-point, searched from several starting structures in PBEsol, corrected for its size, and set against HSE06's band edges, with the energies of the states that are stable or nearly so from a larger supercell of 240 atoms", "program": "VASP 6.6.1 for the supercells and the alignment of the band edges, and our DFT code for the host's permittivities, gap in HSE06 and competing phases, with our own scripts for the search, the relaxations and the size correction", "known_error": "As it's run here, against 10 measured levels of interstitials (all in Si or Ge), this method was 0.08 eV off on average, or 7% of the gap (18% at worst), where guessing mid-gap is 27% off. Any that it didn't find in the gap (2) count as at its edge. That passed our mark. The tests of the method as it's run here weren't blind: the calculation, and our rules for which values count, were refined after results on those cases had been seen, though nothing was fitted to them. Formation energies were checked only for 8 interstitial 3d metals in Si, and were 0.43 eV (16%) from measured ones on average, and mostly too low.", "formation_energies": "They are VASP's, all lowered by 0.03 eV, which is our DFT code's difference from it on single points at a charge of 0, each with its own elements. That is because VASP's PAW files here are lighter."}, "values": {"host_band_gap_in_HSE06_eV": 5.08, "stable_charges": [4, 3, 2, 0, -1, -2], "transition_levels": [{"charges": "+4/+3", "above_valence_band_eV": 0.11, "below_conduction_band_eV": 4.98}, {"charges": "+3/+2", "above_valence_band_eV": 1.2, "below_conduction_band_eV": 3.89}, {"charges": "+2/0", "above_valence_band_eV": 2.47, "below_conduction_band_eV": 2.62}, {"charges": "0/-1", "above_valence_band_eV": 3.83, "below_conduction_band_eV": 1.25}, {"charges": "-1/-2", "above_valence_band_eV": 4.2, "below_conduction_band_eV": 0.89}], "formation_energy_with_fermi_level_at_valence_band_top_eV": {"+4": 1.84, "+3": 1.95, "+2": 3.15, "0": 8.09, "-1": 11.92, "-2": 16.11}, "formation_energy_with_fermi_level_in_mid_gap_eV": 8.09, "growth_for_these_energies": {"favours_the_defect": "most", "chemical_potentials_from_elements_at_0_K_eV": {"Ar": 0.0}, "in_equilibrium_with": ["elemental Ar"]}, "unpaired_electrons": {"+4": null, "+3": 1, "+2": 0, "0": 0, "-1": 1, "-2": 0}, "capture_of_a_carrier": {"charge_before": -1, "captures": "hole", "zero_phonon_line_eV": 3.83, "relaxation_energy_eV": 1.74, "mean_phonon_energy_meV": null, "huang_rhys_factor": null, "classical_barrier_to_nonradiative_capture_eV": null, "emission_peak_if_radiative_eV": 2.1, "emission_width_at_300_K_eV": null}}, "bader_charges": {"method": "Bader's partition of r²SCAN's density in our DFT code, on VASP's structures and spins, in units of e. They are usually much smaller than formal charges.", "by_the_cell's_charge": {"+4": {"guest": -0.12, "nearest_neighbours": [{"element": "Al", "count": 3, "mean_charge": 2.5, "in_the_perfect_crystal": 2.5}, {"element": "B", "count": 1, "mean_charge": 2.28, "in_the_perfect_crystal": 2.16}, {"element": "N", "count": 2, "mean_charge": -1.61, "in_the_perfect_crystal": -2.45}]}, "+3": {"guest": -0.13, "nearest_neighbours": [{"element": "Al", "count": 3, "mean_charge": 2.5, "in_the_perfect_crystal": 2.5}, {"element": "B", "count": 1, "mean_charge": 2.26, "in_the_perfect_crystal": 2.16}, {"element": "N", "count": 2, "mean_charge": -1.79, "in_the_perfect_crystal": -2.45}]}, "+2": {"guest": -0.13, "nearest_neighbours": [{"element": "Al", "count": 3, "mean_charge": 2.49, "in_the_perfect_crystal": 2.5}, {"element": "B", "count": 1, "mean_charge": 2.22, "in_the_perfect_crystal": 2.16}, {"element": "N", "count": 2, "mean_charge": -2.04, "in_the_perfect_crystal": -2.45}]}, "0": {"guest": -0.2, "nearest_neighbours": [{"element": "Al", "count": 3, "mean_charge": 2.5, "in_the_perfect_crystal": 2.5}, {"element": "B", "count": 1, "mean_charge": 2.19, "in_the_perfect_crystal": 2.16}, {"element": "N", "count": 1, "mean_charge": -2.41, "in_the_perfect_crystal": -2.39}]}, "−1": {"guest": -0.16, "nearest_neighbours": [{"element": "Al", "count": 3, "mean_charge": 2.5, "in_the_perfect_crystal": 2.5}, {"element": "B", "count": 1, "mean_charge": 1.53, "in_the_perfect_crystal": 2.16}]}, "−2": {"guest": -0.18, "nearest_neighbours": [{"element": "Al", "count": 3, "mean_charge": 2.5, "in_the_perfect_crystal": 2.5}, {"element": "B", "count": 1, "mean_charge": 0.78, "in_the_perfect_crystal": 2.16}]}}}, "second_code": {"method": "Our DFT code repeated the stable states in r²SCAN as single points on VASP's structures and spins, with its own PAW files and its own energies of the elements. It then searched each for a lower electronic state, with the spin free and the atoms held. The structures, the band edges, any change in a larger supercell and any hydrogen-like estimate are taken from the first calculation, so those aren't checked.", "levels_above_valence_band": {"(+4/+3)": {"VASP_eV": 0.11, "dft_eV": 0.14, "difference_as_percent_of_the_gap": 0.7}, "(+3/+2)": {"VASP_eV": 1.2, "dft_eV": 1.2, "difference_as_percent_of_the_gap": 0.1}, "(+2/0)": {"VASP_eV": 2.47, "dft_eV": 2.48, "difference_as_percent_of_the_gap": 0.3}, "(0/−1)": {"VASP_eV": 3.83, "dft_eV": 3.81, "difference_as_percent_of_the_gap": -0.4}, "(−1/−2)": {"VASP_eV": 4.2, "dft_eV": 4.17, "difference_as_percent_of_the_gap": -0.5}}, "formation_energy_from_the_elements_in_mid_gap": {"VASP_eV": 8.12, "dft_eV": 8.09, "difference_as_percent": -0.4}, "search_by_charge": {"+4": "It found no state more than 0.05 eV lower.", "+3": "It found no state more than 0.05 eV lower.", "+2": "It found no state more than 0.05 eV lower.", "0": "It found no state more than 0.05 eV lower.", "−1": "It found no state more than 0.05 eV lower.", "−2": "It found no state more than 0.05 eV lower."}}, "g0w0": {"method": "Our DFT code ran G₀W₀ from r²SCAN, without spin–orbit coupling, on the host's own cell, with a k-mesh of 3×3×3, and on the defect's closed shells, with the supercell's 96 sites and one k-point. A closed shell's quasiparticle gives the level with the atoms held, and our own code corrects that for the cell's size, taking its charge as a point. VASP's energy of the relaxation that follows is added where an electron leaves, and subtracted where one arrives. A level that takes several electrons at once is the mean of its steps. These levels weren't converged in the cell's size or checked against measurements, and a d or f level can depend strongly on the functional from which G₀W₀ starts.", "host's_gap_eV": 5.84, "levels": {"(+3/+2)": {"r²SCAN's_level_as_percent_of_HSE06's_gap": 24, "G₀W₀'s_level_above_its_valence_band_eV": 1.14, "as_percent_of_its_gap": 20, "steps": [{"from_charge": 2, "to_charge": 3, "G₀W₀'s_level_with_the_atoms_held_eV": -0.19, "r²SCAN's_relaxation_energy_in_the_first_supercell_eV": 1.12, "change_in_a_larger_supercell_eV": 0.21}]}, "(0/−1)": {"r²SCAN's_level_as_percent_of_HSE06's_gap": 75, "G₀W₀'s_level_above_its_valence_band_eV": 4.33, "as_percent_of_its_gap": 74, "steps": [{"from_charge": 0, "to_charge": -1, "G₀W₀'s_level_with_the_atoms_held_eV": 6.25, "r²SCAN's_relaxation_energy_in_the_first_supercell_eV": 1.7, "change_in_a_larger_supercell_eV": -0.22}]}, "(−1/−2)": {"r²SCAN's_level_as_percent_of_HSE06's_gap": 83, "G₀W₀'s_level_above_its_valence_band_eV": 4.37, "as_percent_of_its_gap": 75, "steps": [{"from_charge": -2, "to_charge": -1, "G₀W₀'s_level_with_the_atoms_held_eV": 3.02, "r²SCAN's_relaxation_energy_in_the_first_supercell_eV": 1.39, "change_in_a_larger_supercell_eV": -0.04}]}}}}, "HSE06": {"method": {"name": "HSE06 supercell at one k-point, with the atoms relaxed from where r²SCAN left them after a search in PBEsol, and corrected for its size, with r²SCAN's changes of energy in a larger supercell of 240 atoms", "program": "Our DFT code, after the semilocal runs in VASP 6.6.1, with our own scripts for the search, the relaxations and the size correction", "known_error": "As it's run here, against 9 measured levels of interstitials (all in Si or Ge), this method was 0.13 eV off on average, or 12% of the gap (28% at worst), where guessing mid-gap is 26% off. Any that it didn't find in the gap (2) count as at its edge. That missed our pass mark, since it lacked over a fifth of the levels. It gave no value for 1 more. The tests of the method as it's run here weren't blind: the calculation, and our rules for which values count, were refined after results on those cases had been seen, though nothing was fitted to them."}, "values": {"host_band_gap_eV": 5.04, "stable_charges": [4, 3, 2, 0, -1, -2], "transition_levels": [{"charges": "+4/+3", "above_valence_band_eV": 0.02, "below_conduction_band_eV": 5.02}, {"charges": "+3/+2", "above_valence_band_eV": 1.07, "below_conduction_band_eV": 3.97}, {"charges": "+2/0", "above_valence_band_eV": 2.44, "below_conduction_band_eV": 2.6}, {"charges": "0/-1", "above_valence_band_eV": 3.83, "below_conduction_band_eV": 1.22}, {"charges": "-1/-2", "above_valence_band_eV": 3.98, "below_conduction_band_eV": 1.06}], "capture_of_a_carrier": {"charge_before": -1, "captures": "hole", "zero_phonon_line_eV": 3.83, "relaxation_energy_eV": 1.81, "mean_phonon_energy_meV": null, "huang_rhys_factor": null, "classical_barrier_to_nonradiative_capture_eV": null, "emission_peak_if_radiative_eV": 2.01, "emission_width_at_300_K_eV": null}}}, "DD-RSH-CAM": {"method": {"name": "DD-RSH-CAM supercell at one k-point, with the atoms relaxed from where r²SCAN left them after a search in PBEsol, and also from where the other hybrid did, and corrected for its size, with r²SCAN's changes of energy in a larger supercell of 240 atoms", "program": "Our DFT code, after the semilocal runs in VASP 6.6.1, with our own scripts for the search, the relaxations and the size correction", "known_error": "As it's run here, against 9 measured levels of interstitials (all in Si or Ge), this method was 0.23 eV off on average, or 20% of the gap (54% at worst), and mostly too high, where guessing mid-gap is 26% off. Any that it didn't find in the gap (2) count as at its edge. That missed our pass mark, since it lacked over a fifth of the levels. It gave no value for 1 more. The tests of the method as it's run here weren't blind: the calculation, and our rules for which values count, were refined after results on those cases had been seen, though nothing was fitted to them."}, "values": {"host_band_gap_eV": 5.89, "stable_charges": [4, 3, 2, 0, -1, -2], "transition_levels": [{"charges": "+4/+3", "above_valence_band_eV": 0.63, "below_conduction_band_eV": 5.26}, {"charges": "+3/+2", "above_valence_band_eV": 1.73, "below_conduction_band_eV": 4.17}, {"charges": "+2/0", "above_valence_band_eV": 3.17, "below_conduction_band_eV": 2.72}, {"charges": "0/-1", "above_valence_band_eV": 4.31, "below_conduction_band_eV": 1.58}, {"charges": "-1/-2", "above_valence_band_eV": 4.63, "below_conduction_band_eV": 1.27}], "capture_of_a_carrier": {"charge_before": 3, "captures": "electron", "zero_phonon_line_eV": 4.17, "relaxation_energy_eV": 1.46, "mean_phonon_energy_meV": 95, "huang_rhys_factor": 15.3, "classical_barrier_to_nonradiative_capture_eV": 1.26, "emission_peak_if_radiative_eV": 2.71, "emission_width_at_300_K_eV": 0.9}}}}, "agreement": "The functionals r²SCAN, HSE06 and DD-RSH-CAM agree that this defect can turn positive (a donor level) or negative (an acceptor level), and that it is stable at a charge of +4, +3, +2, 0, −1 and −2. A level counts here however deep it is, and needn't dope the crystal. Of the levels that can be compared, (+4/+3) differs most: r²SCAN, HSE06 and DD-RSH-CAM put it 2%, 0% and 11% of the way up their gaps, and differ by 11% of the gap. These results aren't independent: the hybrids start from r²SCAN's structures and spins, or from each other's, and try no other charge, and r²SCAN takes HSE06's band edges. At a charge of +4 their spins differ, with a net moment of 2 μB in r²SCAN, 0 μB in HSE06 and 2 μB in DD-RSH-CAM.", "formation_energy_from_the_elements_in_mid_gap": {"about": "The guest comes from its element at 0 K, and any atom that it replaces returns to its own, so no compound limits their chemical potentials. The Fermi level is in the middle of HSE06's gap, and each method has its own lowest charge there. The elements have r²SCAN's structures and magnetic orders in each method, but for weak moments and moves worth under 0.05 eV, and any change that r²SCAN found in a larger supercell is added in each. Unless it's noted otherwise, the r²SCAN and rev-vdW-DF2 values are VASP's, shifted by our DFT code's difference from it on single points in r²SCAN. The HSE06 value comes from the same code and supercells as its levels, with no dispersion forces. The rev-vdW-DF2 value comes from single points in VASP on r²SCAN's structures and spins, at each charge within 0.5 eV of the lowest in r²SCAN. HSE06's and rev-vdW-DF2's formation energies haven't been checked against measurements.", "r²SCAN": {"program": "VASP, shifted towards our DFT code", "charge": 0, "energy_eV": 8.09}, "HSE06": {"program": "our DFT code", "charge": 0, "energy_eV": 7.96, "by_charge_with_fermi_level_at_valence_band_top_eV": {"+4": 1.98, "+3": 2.0, "+2": 3.08, "0": 7.96, "−1": 11.79, "−2": 15.77}}, "rev-vdW-DF2": {"program": "VASP, shifted towards our DFT code", "charge": 0, "energy_eV": 7.6}, "agreement": {"on_the_sign": "they agree", "spread_eV": 0.49, "spread_as_percent_of_the_mean_size": 6}}, "explaining_quantities": {"about": "These are for the first supercell, and the charges that came out stable, except those whose energy is only an estimate. Each functional relaxes from the last one's structure, and stops once it's predicted to gain under 8 meV more (16 in r²SCAN, after its first step), so distances may be a few hundredths of an Å off its own minimum, or still the last one's. One k-point can split bonds that should be equal, by as much as 6% for a soft centre in a narrow gap, and so a splitting of that size doesn't show a real distortion. A guest's move off its site may be false too. Orbitals are Kohn–Sham ones at the supercell's one k-point, which misses the band edges, and count from that functional's own valence-band top with no correction for the cell's charge, so they aren't transition levels. The nearest atoms needn't all be bonded.", "host_band_edges_on_r²SCAN's_structure_with_the_mean_potentials_aligned": {"r²SCAN": {"valence_band_top_eV": 0.0, "conduction_band_bottom_eV": 4.35}, "HSE06": {"valence_band_top_eV": -0.65, "conduction_band_bottom_eV": 4.43}}, "host_static_permittivity_in_r²SCAN_principal_values": [8.9, 9.5, 9.6], "r²SCAN": {"moments_and_shares": "within VASP's atomic spheres", "by_charge": {"+4": {"is_settled": false, "nearest_atoms_Å": {"Al": [2.37, 2.47, 2.66], "N": [2.56, 2.88], "B": [2.71]}, "largest_move_of_a_host_atom_Å": 2.12, "the_cell's_moment_μB": 2, "moment_on_the_guest_μB": 0.01, "highest_filled_orbital": {"eV": -0.2, "percent_on_the_guest": 0}, "lowest_empty_orbital": {"eV": 0.8, "percent_on_the_guest": 2}}, "+3": {"nearest_atoms_Å": {"Al": [2.37, 2.45, 2.66], "N": [2.58, 2.89], "B": [2.68]}, "largest_move_of_a_host_atom_Å": 2.15, "the_cell's_moment_μB": 1, "moment_on_the_guest_μB": 0.01, "highest_filled_orbital": {"eV": 0.11, "percent_on_the_guest": 0}, "lowest_empty_orbital": {"eV": 1.84, "percent_on_the_guest": 2}}, "+2": {"nearest_atoms_Å": {"Al": [2.42, 2.43, 2.69], "B": [2.62], "N": [2.81, 2.91, 3.0]}, "largest_move_of_a_host_atom_Å": 2.47, "the_cell's_moment_μB": 0, "highest_filled_orbital": {"eV": 0.55, "percent_on_the_guest": 1}, "lowest_empty_orbital": {"eV": 4.78, "percent_on_the_guest": 0}}, "0": {"nearest_atoms_Å": {"B": [1.9], "N": [2.27, 2.49], "Al": [2.48]}, "largest_move_of_a_host_atom_Å": 1.74, "the_cell's_moment_μB": 0, "highest_filled_orbital": {"eV": 0.14, "percent_on_the_guest": 9}, "lowest_empty_orbital": {"eV": 4.76, "percent_on_the_guest": 8}}, "-1": {"nearest_atoms_Å": {"B": [1.99], "Al": [2.48], "N": [2.48, 2.51]}, "largest_move_of_a_host_atom_Å": 1.3, "the_cell's_moment_μB": 1, "moment_on_the_guest_μB": 0.02, "highest_filled_orbital": {"eV": 1.93, "percent_on_the_guest": 4}, "lowest_empty_orbital": {"eV": 4.33, "percent_on_the_guest": 4}}, "-2": {"nearest_atoms_Å": {"B": [2.03], "Al": [2.45], "N": [2.5, 2.51]}, "largest_move_of_a_host_atom_Å": 1.32, "the_cell's_moment_μB": 0, "highest_filled_orbital": {"eV": 2.2, "percent_on_the_guest": 3}, "lowest_empty_orbital": {"eV": 4.98, "percent_on_the_guest": 6}}}}, "HSE06": {"moments_and_shares": "Hirshfeld's and Voronoi's, in our DFT code", "by_charge": {"+4": {"nearest_atoms_Å": {"Al": [2.35, 2.48, 2.66], "N": [2.57, 2.88], "B": [2.77]}, "largest_move_of_a_host_atom_Å": 2.09, "the_cell's_moment_μB": 0, "highest_filled_orbital": {"eV": -0.16, "percent_on_the_guest": 1}, "lowest_empty_orbital": {"eV": 2.26, "percent_on_the_guest": 0}}, "+3": {"nearest_atoms_Å": {"Al": [2.39, 2.47, 2.65], "N": [2.58, 2.88], "B": [2.7]}, "largest_move_of_a_host_atom_Å": 2.14, "the_cell's_moment_μB": 1, "moment_on_the_guest_μB": 0.02, "highest_filled_orbital": {"eV": 0.11, "percent_on_the_guest": 1}, "lowest_empty_orbital": {"eV": 2.9, "percent_on_the_guest": 2}}, "+2": {"nearest_atoms_Å": {"Al": [2.44, 2.46, 2.68], "B": [2.63], "N": [2.81, 2.9, 2.98, 3.03]}, "largest_move_of_a_host_atom_Å": 2.48, "the_cell's_moment_μB": 0, "highest_filled_orbital": {"eV": 0.57, "percent_on_the_guest": 2}, "lowest_empty_orbital": {"eV": 5.52, "percent_on_the_guest": 1}}, "0": {"nearest_atoms_Å": {"B": [1.88], "N": [2.29, 2.49], "Al": [2.49]}, "largest_move_of_a_host_atom_Å": 1.75, "the_cell's_moment_μB": 0, "highest_filled_orbital": {"eV": 0.13, "percent_on_the_guest": 6}, "lowest_empty_orbital": {"eV": 5.55, "percent_on_the_guest": 6}}, "-1": {"nearest_atoms_Å": {"B": [1.98], "Al": [2.49], "N": [2.51, 2.51]}, "largest_move_of_a_host_atom_Å": 1.32, "the_cell's_moment_μB": 1, "moment_on_the_guest_μB": 0.05, "highest_filled_orbital": {"eV": 2.13, "percent_on_the_guest": 4}, "lowest_empty_orbital": {"eV": 4.95, "percent_on_the_guest": 4}}, "-2": {"nearest_atoms_Å": {"B": [2.02], "Al": [2.47], "N": [2.51, 2.52]}, "largest_move_of_a_host_atom_Å": 1.33, "the_cell's_moment_μB": 0, "highest_filled_orbital": {"eV": 2.29, "percent_on_the_guest": 3}, "lowest_empty_orbital": {"eV": 5.72, "percent_on_the_guest": 5}}}}, "DD-RSH-CAM": {"moments_and_shares": "Hirshfeld's and Voronoi's, in our DFT code", "by_charge": {"+4": {"nearest_atoms_Å": {"Al": [2.39, 2.49, 2.67], "N": [2.57, 2.88], "B": [2.71]}, "largest_move_of_a_host_atom_Å": 2.15, "the_cell's_moment_μB": 2, "moment_on_the_guest_μB": 0.02, "highest_filled_orbital": {"eV": -0.23, "percent_on_the_guest": 0}, "lowest_empty_orbital": {"eV": 3.2, "percent_on_the_guest": 3}}, "+3": {"nearest_atoms_Å": {"Al": [2.39, 2.48, 2.66], "N": [2.57, 2.88], "B": [2.71]}, "largest_move_of_a_host_atom_Å": 2.13, "the_cell's_moment_μB": 1, "moment_on_the_guest_μB": 0.01, "highest_filled_orbital": {"eV": 0.12, "percent_on_the_guest": 1}, "lowest_empty_orbital": {"eV": 4.19, "percent_on_the_guest": 2}}, "+2": {"nearest_atoms_Å": {"Al": [2.45, 2.46, 2.69], "B": [2.63], "N": [2.82, 2.91, 2.98, 3.03]}, "largest_move_of_a_host_atom_Å": 2.48, "the_cell's_moment_μB": 0, "highest_filled_orbital": {"eV": 0.6, "percent_on_the_guest": 2}, "lowest_empty_orbital": {"eV": 6.5, "percent_on_the_guest": 1}}, "0": {"nearest_atoms_Å": {"B": [1.88], "N": [2.29, 2.49], "Al": [2.49]}, "largest_move_of_a_host_atom_Å": 1.74, "the_cell's_moment_μB": 0, "highest_filled_orbital": {"eV": 0.14, "percent_on_the_guest": 6}, "lowest_empty_orbital": {"eV": 6.51, "percent_on_the_guest": 4}}, "-1": {"nearest_atoms_Å": {"B": [1.98], "Al": [2.49], "N": [2.5, 2.51]}, "largest_move_of_a_host_atom_Å": 1.32, "the_cell's_moment_μB": 1, "moment_on_the_guest_μB": 0.05, "highest_filled_orbital": {"eV": 2.28, "percent_on_the_guest": 4}, "lowest_empty_orbital": {"eV": 5.99, "percent_on_the_guest": 4}}, "-2": {"nearest_atoms_Å": {"B": [2.02], "Al": [2.46], "N": [2.5, 2.52]}, "largest_move_of_a_host_atom_Å": 1.33, "the_cell's_moment_μB": 0, "highest_filled_orbital": {"eV": 2.47, "percent_on_the_guest": 3}, "lowest_empty_orbital": {"eV": 6.68, "percent_on_the_guest": 4}}}}}, "structure": {"host": {"relaxed_in": "r²SCAN", "relaxed_by": "our DFT code", "cell": {"a": 9.766, "b": 6.092, "c": 7.183, "beta": 132.7}, "sites": [["Al", "2a", 0, 0, 0], ["Al", "2a", 0.0951, 0, 0.6771], ["Al", "2a", 0.5158, 0, 0.004], ["Al", "4b", 0.2637, 0.2519, 0.5113], ["Al", "4b", 0.3422, 0.2447, 0.1726], ["B", "2a", 0.5887, 0, 0.6741], ["N", "2a", 0.3234, 0, 0.0039], ["N", "2a", 0.4203, 0, 0.671], ["N", "2a", 0.7938, 0, 0.9766], ["N", "2a", 0.9055, 0, 0.6749], ["N", "4b", 0.0727, 0.2707, 0.5221], ["N", "4b", 0.1504, 0.2458, 0.1743]], "starting_structure": "an ordered model of a disordered alloy, made by putting other elements into a structure from the Materials Project or the Crystallography Open Database and relaxing it with the learned potential PET-OMat"}, "defect_in_r²SCAN": {"supercell_vectors_Å": [[9.766, 0.0, 0.005], [4.883, -9.137, 0.003], [-0.018, 0.0, -10.558]], "the_16_nearest_atoms_from_the_guest_by_charge_Å": {"+4, not settled": [["Al", -1.01, -1.77, 1.23], ["Al", -0.97, 0.27, -2.26], ["N", -0.42, 2.5, 0.32], ["Al", 2.65, 0.22, 0.08], ["B", -1.2, 1.94, 1.46], ["N", 2.3, 0.24, -1.72], ["N", -0.24, -2.97, 0.14], ["N", 2.48, -1.36, 1.02], ["N", -0.19, -1.29, 2.74], ["N", 2.26, 1.81, 0.95], ["N", -0.29, -1.32, -2.78], ["N", -2.69, -1.22, 0.96], ["N", -2.69, 0.3, -1.7], ["N", -0.14, 1.82, -2.62], ["N", -0.4, 1.77, 2.67], ["Al", 1.65, -2.82, 0.09]], "+3": [["Al", -1.01, -1.79, 1.19], ["Al", -0.96, 0.26, -2.24], ["N", -0.68, 2.49, 0.1], ["Al", 2.65, 0.2, 0.05], ["B", -1.22, 1.97, 1.35], ["N", 2.29, 0.21, -1.75], ["N", -0.24, -2.99, 0.11], ["N", -0.2, -1.31, 2.7], ["N", 2.48, -1.39, 0.99], ["N", 2.26, 1.78, 0.91], ["N", -0.3, -1.34, -2.8], ["N", -2.7, -1.25, 0.92], ["N", -0.41, 1.77, 2.58], ["N", -2.7, 0.27, -1.72], ["N", -0.13, 1.79, -2.67], ["Al", 1.66, -2.85, 0.06]], "+2": [["Al", -0.99, -1.89, 1.15], ["Al", -0.93, 0.16, -2.24], ["B", -1.22, 1.91, 1.33], ["Al", 2.68, 0.11, 0.03], ["N", -0.94, 2.64, 0.17], ["N", 2.31, 0.11, -1.77], ["N", 2.31, 1.69, 0.89], ["N", -0.18, -1.41, 2.67], ["N", 2.5, -1.48, 0.97], ["N", -0.21, -3.08, 0.07], ["N", -0.38, 1.66, 2.57], ["N", -2.68, -1.38, 0.9], ["N", -0.11, 1.7, -2.66], ["N", -0.28, -1.43, -2.82], ["N", -2.68, 0.17, -1.75], ["N", -2.68, 1.55, 1.08]], "0": [["B", -0.63, -1.54, 0.9], ["N", 0.71, 1.9, -1.03], ["Al", -0.31, 0.82, -2.32], ["N", -2.12, -1.12, 0.66], ["Al", 2.31, 0.84, -0.43], ["N", 0.11, -2.51, -0.13], ["N", 0.06, -1.12, 2.26], ["Al", -0.31, 2.46, 0.49], ["N", 2.59, -0.8, 0.53], ["Al", -2.77, 0.57, -0.27], ["N", -2.12, 2.1, 0.55], ["N", 0.28, -0.87, -2.9], ["N", -2.17, 0.59, -2.05], ["N", 0.28, 2.09, 2.21], ["Al", 2.07, -2.42, -0.26], ["Al", 2.01, -0.95, 2.3]], "-1": [["B", -0.91, -0.55, 1.67], ["Al", -0.27, 1.57, -1.91], ["N", 0.63, 2.35, -0.48], ["N", -2.24, -0.15, 1.13], ["N", 0.58, -2.47, -0.42], ["Al", -0.28, -1.76, -1.88], ["N", 0.34, -0.1, -2.64], ["N", 2.58, -0.11, 0.86], ["N", 0.06, -0.13, 2.73], ["Al", 2.25, 1.56, -0.05], ["Al", 2.23, -1.77, -0.04], ["N", -2.15, 1.39, -1.67], ["Al", -2.78, 1.43, 0.11], ["N", -2.16, -1.62, -1.67], ["Al", -0.3, 3.15, 0.87], ["Al", -2.81, -1.7, 0.11]], "-2": [["B", -0.87, -0.77, 1.66], ["Al", -0.27, 1.57, -1.87], ["N", 0.63, 2.37, -0.45], ["N", -2.23, -0.16, 1.15], ["Al", -0.27, -1.74, -1.86], ["N", 0.62, -2.52, -0.46], ["N", 0.34, -0.09, -2.63], ["Al", 2.24, 1.56, -0.01], ["N", 2.58, -0.11, 0.89], ["N", 0.05, -0.12, 2.75], ["Al", 2.23, -1.76, -0.02], ["N", -2.15, 1.4, -1.63], ["Al", -2.77, 1.42, 0.16], ["N", -2.16, -1.61, -1.63], ["Al", -0.37, -3.03, 1.02], ["Al", -2.8, -1.69, 0.16]]}}}, "notes": {"on all the methods": ["Where this defect is positive or negative, the Ar atom itself probably stays neutral, and the carriers lie mostly on the host's atoms, so those levels aren't Ar's own. It wasn't tested whether the same distortion would hold them without the Ar, and no barrier to it was calculated.", "Charges from +4 to −2 were calculated, in a supercell of 96 atoms whose images lie 9.8 Å apart. There, at one mean-value k-point, away from Γ, VASP relaxed 247 defect structures with PBEsol, and then, with r²SCAN, the best at each charge that the defect held. A relaxation stops, often at its first step in the second functional, once it is predicted to gain under 4 meV more in the first or 8 meV in the second (16 after its first step), and that gain is counted. One that runs out of steps may have up to 50 meV left. The size correction (after Kumagai and Oba) uses a static permittivity of 8.9 to 9.6 by axis. Of the structures in PBEsol, 144 began from random places, at charges of +4, +3, +2, 0, −1 and −2, and 29 of these came to no usable end. An earlier best structure at each such charge was also relaxed further in PBEsol, towards a tolerance of 0.2 meV. Where PBEsol left other forms near the best there, the lowest few were relaxed in r²SCAN too. Last, six in PBEsol began from the best structure of a nearby charge. That stage found no clearly lower state that is counted.", "Only its likeliest places and some random ones were calculated, so a lower one may have been missed.", "A guest that takes a host atom's site, and leaves that atom between the others, can count as this defect too, but the search often misses such forms. The values aren't compared with those of the two as separate defects, which may cost less.", "At a charge of +4, +3, +2 and 0 it has in effect taken one N's site in the first supercell, so the atom without a site is the host's.", "Only the nearest neighbours are listed, so longer bonds may be left out.", "Every value leaves out spin–orbit coupling, which in r²SCAN hardly changes the host's gap.", "The host was relaxed with its symmetry kept. On a coarser k-mesh that both codes took, VASP's gap with the supercell's PAW files differs from our DFT code's in HSE06 by −0.005 eV (−0.1%), and in DD-RSH-CAM by −0.019 eV (−0.3%).", "DD-RSH-CAM's share of exact exchange comes from the electronic permittivity in r²SCAN, and wasn't made self-consistent. Fitted to the screening in the random-phase approximation on r²SCAN's bands, its inverse range is 1.45 Å⁻¹.", "The search can still miss a lower structure. In 91 settled defects of a random sample, twelve further random starting structures at each charge that they held lowered the least energy at some Fermi level by over 0.1 eV in 11, in r²SCAN's first supercell. The median of those falls was 0.4 eV (17% of the gap), and the largest 1.9 eV. Counting unstable charges too, 27 of 424 states fell by over 0.1 eV. This record's search had one more round than was tested there, and how often that still misses a structure wasn't measured.", "To scale any error here, 0.1 eV is 2% of this crystal's gap in HSE06. The tests and other runs of ours that the methods' notes cite mostly used earlier builds of the programs."], "on r²SCAN": ["Aligned by the mean electrostatic potential, HSE06's valence-band top lies 0.65 eV below r²SCAN's, and its conduction-band bottom 0.08 eV above r²SCAN's, whose gap is 4.35 eV with the supercell's settings. Unless it is said below, a deep level stays put while those edges move, so its depth changes by that edge's shift.", "With r²SCAN, VASP also relaxed the states that are stable or nearly so in a larger supercell, of 240 atoms whose images lie 14.4 Å apart, and corrected them likewise. That changed their energies by −0.75 eV at +4, −0.63 eV at +3, −0.43 eV at +2, −0.14 eV at +1, +0.04 eV at 0, −0.18 eV at −1 and −0.22 eV at −2. The results include those changes, while the structures are the first cell's. Any other charge takes the change of the nearest one that was repeated. Counting from the valence-band top, the first cell alone gave (+3/+2) at 0.99 eV; (+2/0) at 2.23 eV; (0/−1) at 4.06 eV; (−1/−2) at 4.24 eV. A still larger cell might move (+4/+3), (+3/+2), (+2/0) and (0/−1) by up to as much again, either way.", "The level (+2/0) takes more than one electron at once (negative U), and there the charge +1 lies 1.20 eV higher.", "At a charge of 0, it has 1 B at 1.90 Å, 1 N at 2.27 Å and 3 Al at 2.48 to 2.53 Å, and one N atom has moved 1.7 Å away from it. At a charge of −1, with one unpaired electron and 61% of the atoms' spin on one B, it has 1 B at 1.99 Å and 3 Al at 2.48 to 2.74 Å, and 2 N atoms have moved 1.2 to 1.3 Å away from it. At a charge of +2, it has 3 Al at 2.42 to 2.69 Å, 1 B at 2.62 Å and 2 N at 2.81 to 2.91 Å, and one N atom has moved 2.5 Å away from it, and two N have formed a bond of 1.48 Å. At a charge of −2, it has 1 B at 2.03 Å and 3 Al at 2.45 to 2.73 Å, and 2 N atoms have moved 1.3 Å away from it. At a charge of +3, with one unpaired electron and 61% of the atoms' spin on one N, it has 3 Al at 2.37 to 2.66 Å, 2 N at 2.58 to 2.89 Å and 1 B at 2.68 Å, and one N atom has moved 2.2 Å away from it, and two N have formed a bond of 1.40 Å.", "At a charge of −1 the defect can capture a hole from the valence-band top, which frees 3.83 eV. The atoms then move, by 8.2 amu^½ Å in mass-weighted distance, and give 1.74 eV to phonons, so the emission peaks at 2.10 eV. That relaxation includes its change of −0.15 eV from the first supercell to the larger one in r²SCAN, since that cell changed the two charges' energies unequally. Of the first supercell's 1.89 eV, 0.23 eV is the correction for the cell's size, mostly for the ions' polarisation beyond it. The motion and its forces are only those within the cell. Any error in HSE06's gap passes into these energies. So this capture's relaxation probably includes a step from one well to another, which one pair of parabolas doesn't describe, and no phonon energy, Huang–Rhys factor, barrier or width is given. In our tests of an earlier version of this method in GaN, emission peaks were 0.15 to 0.9 eV too low, or 4 to 26% of its gap.", "The spin isn't settled, since in the first supercell, with no unpaired electrons the charge of +4 lies only about 0.06 eV higher than with two. That near the valence-band top, and at so high a charge, (+4/+3) may not lie in the gap at all, given the error of the correction for the cell's size.", "With the Fermi level at the valence-band top, the formation energy is 6.82 eV at a charge of +1. By these runs that charge is never stable.", "The size correction reaches 3.9 eV in the first supercell, so the energy at a charge of +4 and +3 is less sure. The level (+4/+3) lies inside r²SCAN's own valence band, and would leave the gap if it moved with that edge to HSE06's. Its structure at a charge of +4 isn't described here, and may differ by bonds that are broken or made. HSE06 often makes so wide a gap too narrow, by a few tenths of an eV or, in the widest, by over 2 eV, so levels may lie further from one edge or both than is given, and one just inside the true gap may be missed. The edges' error also passes into the formation energies of charged states, and of those with a shallow or localised carrier.", "The chemical potentials rest on energies at 0 K in r²SCAN, by our DFT code, of the elements, the host and any competing phases, each relaxed within its symmetry and searched for lower magnetic states in small cells. Those phases were picked from lists of known and predicted crystals by earlier calculations and learned potentials' estimates, so one may have been missed. Unmeasured cells that seem to be only the host with a little of the guest weren't counted."], "on HSE06": ["Our DFT code then relaxed the perfect cell and eight of the defect's structures in HSE06, on the same lattice. The perfect cell's atoms moved by up to 0.01 Å, which gained 0.01 eV, and the defect's structures were given the same moves beforehand. The valence-band top and the gap of 5.04 eV are HSE06's by our DFT code for the crystal's own cell, whose atoms were relaxed likewise, but on a k-mesh and with its symmetry kept. That narrowed the gap by 0.04 eV.", "At each structure's end our DFT code searched for a lower electronic state, with the net spin free. The atoms were held in that search, so it can miss a state that is lower only once they have moved. For the states that count it found none more than 0.03 eV lower.", "With r²SCAN, VASP also relaxed the states that are stable or nearly so in a larger supercell, of 240 atoms whose images lie 14.4 Å apart, and corrected them likewise. That changed their energies by −0.75 eV at +4, −0.63 eV at +3, −0.43 eV at +2, −0.14 eV at +1, +0.04 eV at 0, −0.18 eV at −1 and −0.22 eV at −2. HSE06 wasn't run in that cell, and its energies at those charges are given the same changes. A still larger cell might move a level by up to as much again, either way. Any other charge takes the change of the nearest one that was repeated.", "As the Fermi level rises through the gap, the defect's charge goes from +4 to +3, then +2, then 0, then −1, then −2. (+4/+3) lies 0.02 eV above the valence-band top and 5.02 eV below the conduction-band bottom. (+3/+2) lies 1.07 eV above the valence-band top and 3.97 eV below the conduction-band bottom. (+2/0) lies 2.44 eV above the valence-band top and 2.60 eV below the conduction-band bottom. It takes more than one electron at once (negative U), and there the charge +1 lies 1.37 eV higher. (0/−1) lies 3.83 eV above the valence-band top and 1.22 eV below the conduction-band bottom. (−1/−2) lies 3.98 eV above the valence-band top and 1.06 eV below the conduction-band bottom.", "Counting from the valence-band top, the study from r²SCAN's energies, in HSE06's gap of 5.08 eV on r²SCAN's structure, has (+4/+3) at 0.11 eV; (+3/+2) at 1.20 eV; (+2/0) at 2.47 eV; (0/−1) at 3.83 eV; (−1/−2) at 4.20 eV.", "At a charge of 0, it has 1 B at 1.88 Å, 1 N at 2.29 Å and 3 Al at 2.49 to 2.54 Å, and one N atom has moved 1.7 Å away from it. At a charge of −1, with one unpaired electron and 42% of the atoms' spin on one B, it has 1 B at 1.98 Å and 3 Al at 2.49 to 2.75 Å, and 2 N atoms have moved 1.2 to 1.3 Å away from it. At a charge of +2, it has 3 Al at 2.44 to 2.68 Å, 1 B at 2.63 Å and 3 N at 2.81 to 2.98 Å, and one N atom has moved 2.5 Å away from it, and two N have formed a bond of 1.47 Å. At a charge of −2, it has 1 B at 2.02 Å and 3 Al at 2.47 to 2.73 Å, and 2 N atoms have moved 1.3 Å away from it. At a charge of +3, with one unpaired electron and 52% of the atoms' spin on one N, it has 3 Al at 2.39 to 2.65 Å, 2 N at 2.58 to 2.88 Å and 1 B at 2.70 Å, and one N atom has moved 2.1 Å away from it, and two N have formed a bond of 1.38 Å.", "The defect's own relaxation in HSE06 gained 0.06 eV at +4, 0.03 eV at +3, 0.02 eV at +2, 0.02 eV at +1, 0.02 eV at 0, 0.02 eV at −1 and 0.01 eV at −2.", "At a charge of −1 the defect can capture a hole from the valence-band top, which frees 3.83 eV. The atoms then move, by 8.2 amu^½ Å in mass-weighted distance, and give 1.81 eV to phonons, so the emission peaks at 2.01 eV. That relaxation includes its change of −0.15 eV from the first supercell to the larger one in r²SCAN, since that cell changed the two charges' energies unequally. Of the first supercell's 1.96 eV, 0.23 eV is the correction for the cell's size, mostly for the ions' polarisation beyond it. The motion and its forces are only those within the cell. Any error in HSE06's gap passes into these energies. So this capture's relaxation probably includes a step from one well to another, which one pair of parabolas doesn't describe, and no phonon energy, Huang–Rhys factor, barrier or width is given. This hybrid's light, as it's calculated here, wasn't checked against measurement.", "That near the valence-band top, and at so high a charge, (+4/+3) may not lie in the gap at all, given the error of the correction for the cell's size.", "The charge −1 is stable by only 0.07 eV, which is within this method's error, so it may not be stable at all. HSE06 often makes so wide a gap too narrow, by a few tenths of an eV or, in the widest, by over 2 eV, so levels may lie further from one edge or both than is given, and one just inside the true gap may be missed.", "The search can miss holes that are trapped on separate anions, and the hybrid was given a further start for them only where its notes say so, on one choice of atoms. So a state with several holes may lie lower than any here, by some tenths of an eV or more, which would move or add levels on the valence band's side."], "on DD-RSH-CAM": ["Our DFT code then relaxed the perfect cell and nine of the defect's structures in DD-RSH-CAM, on the same lattice. The perfect cell's atoms hardly moved. The valence-band top and the gap of 5.89 eV are DD-RSH-CAM's by our DFT code for the crystal's own cell, whose atoms were relaxed likewise, but on a k-mesh and with its symmetry kept. That hardly changed the gap. DD-RSH-CAM's share of exact exchange falls from 100% at short range to 23% at long range, which is the inverse of the crystal's electronic permittivity, and is half way between at 0.3 Å.", "At each structure's end our DFT code searched for a lower electronic state, with the net spin free. The atoms were held in that search, so it can miss a state that is lower only once they have moved. For the states that count it found none more than 0.03 eV lower.", "At a charge of +4 the defect was also relaxed from the structure and spin that it has in HSE06, which gave no clearly lower state that it holds tightly.", "With r²SCAN, VASP also relaxed the states that are stable or nearly so in a larger supercell, of 240 atoms whose images lie 14.4 Å apart, and corrected them likewise. That changed their energies by −0.75 eV at +4, −0.63 eV at +3, −0.43 eV at +2, −0.14 eV at +1, +0.04 eV at 0, −0.18 eV at −1 and −0.22 eV at −2. DD-RSH-CAM wasn't run in that cell, and its energies at those charges are given the same changes. A still larger cell might move a level by up to as much again, either way. Any other charge takes the change of the nearest one that was repeated.", "As the Fermi level rises through the gap, the defect's charge goes from +4 to +3, then +2, then 0, then −1, then −2. (+4/+3) lies 0.63 eV above the valence-band top and 5.26 eV below the conduction-band bottom. (+3/+2) lies 1.73 eV above the valence-band top and 4.17 eV below the conduction-band bottom. (+2/0) lies 3.17 eV above the valence-band top and 2.72 eV below the conduction-band bottom. It takes more than one electron at once (negative U), and there the charge +1 lies 1.43 eV higher. (0/−1) lies 4.31 eV above the valence-band top and 1.58 eV below the conduction-band bottom. (−1/−2) lies 4.63 eV above the valence-band top and 1.27 eV below the conduction-band bottom.", "Counting from the valence-band top, the study from r²SCAN's energies, in HSE06's gap of 5.1 eV, has (+4/+3) at 0.11 eV; (+3/+2) at 1.20 eV; (+2/0) at 2.47 eV; (0/−1) at 3.83 eV; (−1/−2) at 4.20 eV. That puts (+4/+3) 4.98 eV, (+3/+2) 3.89 eV, (+2/0) 2.62 eV, (0/−1) 1.25 eV and (−1/−2) 0.89 eV below HSE06's conduction-band bottom.", "At a charge of 0, it has 1 B at 1.88 Å, 1 N at 2.29 Å and 3 Al at 2.49 to 2.54 Å, and one N atom has moved 1.7 Å away from it. At a charge of −1, with one unpaired electron and 42% of the atoms' spin on one B, it has 1 B at 1.98 Å and 3 Al at 2.49 to 2.75 Å, and 2 N atoms have moved 1.2 to 1.3 Å away from it. At a charge of +2, it has 3 Al at 2.45 to 2.69 Å, 1 B at 2.63 Å and 2 N at 2.82 to 2.91 Å, and one N atom has moved 2.5 Å away from it, and two N have formed a bond of 1.46 Å. At a charge of −2, it has 1 B at 2.02 Å and 3 Al at 2.46 to 2.73 Å, and 2 N atoms have moved 1.3 Å away from it. At a charge of +3, with one unpaired electron and 56% of the atoms' spin on one N, it has 3 Al at 2.39 to 2.66 Å, 2 N at 2.57 to 2.88 Å and 1 B at 2.71 Å, and one N atom has moved 2.1 Å away from it, and two N have formed a bond of 1.37 Å.", "The defect's own relaxation in DD-RSH-CAM gained 0.08 eV at +4, 0.04 eV at +3, 0.03 eV at +2, 0.03 eV at +1, 0.03 eV at 0, 0.03 eV at −1 and 0.02 eV at −2.", "At a charge of +3 the defect can capture an electron from the conduction-band bottom, which frees 4.17 eV. The atoms then move, by 2.4 amu^½ Å in mass-weighted distance, and give 1.46 eV to phonons, so the emission peaks at 2.71 eV. That relaxation includes its change of +0.05 eV from the first supercell to the larger one in r²SCAN, since that cell changed the two charges' energies unequally. Of the first supercell's 1.41 eV, 0.19 eV is the correction for the cell's size, mostly for the ions' polarisation beyond it. The motion and its forces are only those within the cell. By the forces that set off that motion, the phonons' mean energy is 95 meV, and so the Huang–Rhys factor is 15. That makes the band 0.88 eV wide at half its height in the cold, and 0.90 eV at 300 K. The two states' parabolas cross 1.3 eV up, which is the classical barrier to capture without light. Any error in DD-RSH-CAM's gap passes into these energies. Stiff modes rule the phonons' mean energy, so the Huang–Rhys factor is a lower bound. This hybrid's light, as it's calculated here, wasn't checked against measurement.", "The search can miss holes that are trapped on separate anions, and the hybrid was given a further start for them only where its notes say so, on one choice of atoms. So a state with several holes may lie lower than any here, by some tenths of an eV or more, which would move or add levels on the valence band's side."]}, "run_times": ["HSE06 single point, with a search for lower states, in our DFT code, 2 runs (96 to 97 atoms): 156 to 200 s each on 8 vCPUs (AMD EPYC, Intel Xeon).", "HSE06 relaxation, with a search for lower states, in our DFT code, 9 runs (96 to 97 atoms): 151 to 2,315 s each on 8 vCPUs (AMD EPYC, Intel Xeon).", "HSE06 band edges of the host in our DFT code (16 atoms): 18 s on 16 vCPUs (AMD EPYC).", "HSE06 relaxation of the host's own cell in our DFT code (16 atoms): 50 s on 8 vCPUs (AMD EPYC).", "HSE06 band edges of the host in our DFT code (16 atoms): 128 s on 8 vCPUs (Intel Xeon).", "DD-RSH-CAM single point, with a search for lower states, in our DFT code, 2 runs (96 to 97 atoms): 227 to 243 s each on 8 vCPUs (AMD EPYC, Intel Xeon).", "DD-RSH-CAM relaxation, with a search for lower states, in our DFT code, 10 runs (96 to 97 atoms): 151 to 3,121 s each on 8 vCPUs (AMD EPYC, Intel Xeon).", "DD-RSH-CAM band edges of the host in our DFT code (16 atoms): 27 s on 16 vCPUs (AMD EPYC).", "DD-RSH-CAM relaxation of the host's own cell in our DFT code (16 atoms): 93 s on 8 vCPUs (AMD EPYC).", "DD-RSH-CAM band edges of the host in our DFT code (16 atoms): 83 s on 8 vCPUs (AMD EPYC).", "HSE06 single point of a reference in our DFT code (1 atoms): 11 s on 8 vCPUs (AMD EPYC).", "r²SCAN single point, with a search for lower states, in our DFT code, 7 runs (96 to 97 atoms): 30 to 172 s each on 8 vCPUs (AMD EPYC, Intel Xeon).", "r²SCAN single point of a reference in our DFT code (1 atoms): 6 s on 8 vCPUs (AMD EPYC).", "G₀W₀ of the host in our DFT code (16 atoms): 20 s on 16 vCPUs (AMD EPYC).", "G₀W₀ of a doped supercell in our DFT code, 3 runs (97 atoms): 42 to 111 s each on 16 vCPUs (AMD EPYC)."]}